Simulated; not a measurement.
{"formula": "CsNa2TlF6", "space_group": "R3", "property": "relaxed structure and formation energy", "method": {"name": "r²SCAN", "program": "our DFT code", "known_error": "On oxides and halides in our tests, it missed measured formation enthalpies by 0.07 eV per atom and volumes by 1% on average. Its competing phases and elements may have used any of our builds. Put on one zero, their energies agreed within 0.13 meV per atom in nine of ten, but about one magnetic run in fifty ended in another state."}, "notes": ["A learned potential took the relaxation's first steps, and DFT finished it. No distortion of lower symmetry was looked for, except any that an order of spins or orbitals brings, so the crystal may be unstable against one.", "The values with spin–orbit coupling rest on a further run, with no atom moved. All the others leave it out. In our tests on six compounds, our DFT code and VASP differed by 0.01 eV per atom on average in the coupling's effect on the formation energy.", "The hull is built from a list of measured and predicted phases of these elements, in the same method. Most of those were relaxed by a learned potential and then loosely by DFT, which in a few left the potential's cell as it was.", "Without spin–orbit coupling, which lowers free atoms of Tl, Pb, Bi and Po, the cohesive energy is too high.", "A label such as Na1 counts that element's sites, in the structure's order.", "The formation energy is relative to bcc Cs, bcc Na, hcp Tl and F₂ molecules.", "Our list of phases has no other structure of this formula, so none was compared.", "The gap of a halide in r²SCAN is typically 25 to 35% too narrow, by our tests."], "structure": {"cell": {"a": 6.004, "c": 16.288}, "sites": [["Cs", "3a", 0, 0, 0], ["Na", "3a", 0, 0, 0.2237], ["Na", "3a", 0, 0, 0.7388], ["Tl", "3a", 0, 0, 0.5384], ["F", "9b", 0.0097, 0.328, 0.4778], ["F", "9b", 0.1487, 0.7889, 0.297]], "relaxed_in": "r²SCAN", "before_relaxation": {"source": "a calculated one from the Alexandria database", "space_group": "R3", "cell": {"a": 6.119, "c": 16.673}, "sites": [["Cs", "3a", 0, 0, 0], ["Na", "3a", 0, 0, 0.2218], ["Na", "3a", 0, 0, 0.7362], ["Tl", "3a", 0, 0, 0.5353], ["F", "9b", 0.0086, 0.324, 0.474], ["F", "9b", 0.1401, 0.7786, 0.2926]]}}, "values": {"formation_energy_eV_per_atom": -2.603, "energy_above_hull_meV_per_atom": 51, "cohesive_energy_eV_per_atom": 3.62, "band_gap_eV": 4.03, "gap_is_direct": false, "least_direct_gap_eV": 4.06, "density_g_per_cm3": 4.87, "volume_Å3_per_atom": 16.95, "magnetic_order": "none", "formation_energy_with_spin_orbit_eV_per_atom": -2.59, "band_gap_with_spin_orbit_eV": 3.99, "least_direct_gap_with_spin_orbit_eV": 4.03, "dimensions_of_bonding": 3, "is_polar": true, "nearest_neighbours_Å": {"Tl–F": 2.18, "Na–F": 2.23, "Cs–F": 2.88}, "neighbours": {"Cs": "12 F (9 at 2.88 to 3.25 and 3 at 3.66 Å) and 4 Na (1 at 3.64 and 3 at 3.66 Å)", "Na1": "6 F (3 at 2.23 and 3 at 2.44 Å)", "Na2": "6 F (3 at 2.31 and 3 at 2.39 Å)", "Tl": "6 F (3 at 2.18 and 3 at 2.20 Å)", "F1": "1 Tl at 2.18 Å, 2 Na at 2.31 and 2.44 Å and 2 Cs at 3.14 and 3.66 Å", "F2": "1 Tl at 2.20 Å, 2 Na at 2.23 and 2.39 Å and 2 Cs at 2.88 and 3.25 Å"}, "shortest_distances_of_other_pairs_Å": {"Na–Tl": 3.26}, "lowest_mixture_of_other_formulas": [{"formula": "Cs2NaTlF6", "space_group": "Fm-3m", "share_of_atoms": 0.5, "formation_energy_eV_per_atom": -2.691, "structure_is_from": "the Materials Project"}, {"formula": "Na2TlF5", "space_group": "Pnma", "share_of_atoms": 0.4, "formation_energy_eV_per_atom": -2.532, "structure_is_by_analogy": true}, {"formula": "NaF", "space_group": "Fm-3m", "share_of_atoms": 0.1, "formation_energy_eV_per_atom": -2.951, "structure_is_from": "the Materials Project"}], "energy_above_that_mixture_meV_per_atom": 51}, "notes_on_the_results": {"notes": ["Through its 6 F, Na1 shares edges with 3 Tl, and corners with 6 Na (Na–F–Na 127 to 162°). Through its 6 F, Na2 shares a face with 1 Tl, and corners with 6 Na (Na–F–Na 127 to 162°) and 3 Tl. Through its 6 F, Tl shares a face with 1 Na, edges with 3 Na, and corners with 3 Na. That count leaves out Cs.", "No moments survive from a start with parallel spins.", "The band gap is indirect, from a point near k = (0, 0, 1.14) to Γ. The least direct gap lies at Γ. Here k is in the reciprocal axes of the conventional cell."]}, "run_times": {"relaxation_and_ground_state": ["The learned potential PET-MAD, first guess at the structure, which DFT may not use (10 atoms): 10 s on 4 vCPUs (AMD EPYC).", "Our DFT code, r²SCAN single point, 3 runs (10 atoms): from 6 s (4×4×4 k-mesh, spin-polarised) to 9 s (50 k-points) on 4 vCPUs, summing to 24 s.", "Our DFT code, r²SCAN relaxation (10 atoms, 4×4×4 k-mesh, 5 steps): 6 s on 4 vCPUs (AMD EPYC).", "Our DFT code, r²SCAN single point with band energies, 2 runs (10 atoms, 4×4×4 k-mesh): 12 s (bands at 81 k-points) and 12 s (bands at 10 k-points) on 4 vCPUs.", "Our DFT code, r²SCAN+SOC single point with band energies (10 atoms, 50 k-points, bands at 11 k-points): 12 s on 16 vCPUs (Intel Xeon).", "Together these used 7.5 vCPU-minutes."]}}